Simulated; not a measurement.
{"formula": "Ti2CrIr", "space_group": "P4/mmm", "property": "relaxed structure and formation energy", "method": {"name": "r²SCAN", "program": "dft", "known_error": "On magnetic metals in our tests, it missed measured formation enthalpies by 0.08 eV per atom and volumes by 2% on average. Its competing phases and elements may have used any of our builds. Put on one zero, their energies agreed within 0.13 meV per atom in nine of ten, but about one magnetic run in fifty ended in another state."}, "notes": ["A learned potential took the relaxation's first steps, and DFT finished it. No distortion of lower symmetry was looked for, except any that an order of spins or orbitals brings, so the crystal may be unstable against one.", "The values with spin–orbit coupling rest on a further run, with no atom moved and the spins started along c. All the others leave it out.", "The hull is built from a list of measured and predicted phases of these elements, in the same method. Most of those were relaxed by a learned potential and then loosely by DFT, which in a few left the potential's cell as it was.", "In our tests the cohesive energies of 22 transition metals missed by 0.4 eV per atom on average, and a compound carries its elements' errors in proportion.", "The states at the Fermi level are averaged over about 0.1 eV.", "The formation energy is relative to ω-Ti (lower in r²SCAN than its usual form), antiferromagnetic bcc Cr and fcc Ir.", "r²SCAN puts the magnetic metals Cr, Fe and Co too low in energy beside many of their compounds, so one that has been made can seem unstable, most of all where that element is among its competing phases. In our tests, the formation energies of CoSb, Co₂P, Zr₂Co, HfCo₂, FeGe, FeSi and Cr₃Si lay about 0.1 to 0.2 eV per atom above measured ones, but those of Pt's alloys with Cr or Fe (CrPt₃, FePt, FePt₃ and Fe₃Pt) lay about as far below.", "r²SCAN can give a metal moments that are too large, or that the real one lacks, and can choose the wrong order."], "caution": "Some of these results are doubtful; see the notes after them.", "structure": {"cell": {"a": 3.044, "c": 6.216}, "sites": [["Ti", "2g", 0, 0, 0.2422], ["Cr", "1c", 0.5, 0.5, 0], ["Ir", "1d", 0.5, 0.5, 0.5]], "relaxed_in": "r²SCAN", "before_relaxation": {"source": "a calculated one from the Open Quantum Materials Database", "space_group": "P4/mmm", "cell": {"a": 3.036, "c": 6.183}, "sites": [["Ti", "2g", 0, 0, 0.237], ["Cr", "1c", 0.5, 0.5, 0], ["Ir", "1d", 0.5, 0.5, 0.5]]}}, "values": {"formation_energy_eV_per_atom": -0.552, "energy_above_hull_meV_per_atom": 33, "cohesive_energy_eV_per_atom": 5.55, "band_gap_eV": 0.0, "states_at_fermi_level_per_eV_per_atom": 0.46, "unenhanced_sommerfeld_coefficient_mJ_per_K2_per_mol_of_atoms": 1.09, "density_g_per_cm3": 9.8, "volume_Å3_per_atom": 14.4, "magnetic_order": "ferromagnetic", "kind_of_order_is_decided_in_this_method": false, "net_moment_μB_per_formula_unit": 0.86, "formation_energy_with_spin_orbit_eV_per_atom": -0.549, "band_gap_with_spin_orbit_eV": 0.0, "states_at_fermi_level_with_spin_orbit_per_eV_per_atom": 0.47, "dimensions_of_bonding": 3, "is_polar": false, "nearest_neighbours_Å": {"Ti–Cr": 2.63, "Ti–Ir": 2.68}, "neighbours": {"Ti": "4 Cr at 2.63 Å, 4 Ir at 2.68 Å and 6 Ti (1 at 3.01, 4 at 3.04 and 1 at 3.21 Å)", "Cr": "8 Ti at 2.63 Å, 4 Cr at 3.04 Å and 2 Ir at 3.11 Å", "Ir": "8 Ti at 2.68 Å, 4 Ir at 3.04 Å and 2 Cr at 3.11 Å"}, "lowest_mixture_of_other_formulas": [{"formula": "Ti2Ir", "space_group": "I4/mmm", "share_of_atoms": 0.75, "formation_energy_eV_per_atom": -0.781, "structure_is_by_analogy": true}, {"formula": "Cr", "share_of_atoms": 0.25}], "energy_above_that_mixture_meV_per_atom": 33}, "notes_on_the_results": {"notes": ["Another structure of this formula, one from the Materials Project in space group Fm-3m, lies 26 meV per atom below the crystal. That structure has a formation energy of −0.578 eV per atom and 14.5 Å³ per atom, and is listed with 4 atoms in its primitive cell. On its own mesh of k-points, that structure's gap is zero in r²SCAN.", "The magnetic order is undecided, since the lowest states are too close to rank with confidence."]}, "run_times": {"relaxation_and_ground_state": ["The learned potential PET-OMat, first guess at the structure, which DFT may not use (4 atoms): 8 s on 4 vCPUs (Intel Xeon).", "r²SCAN single point, 14 runs: from 6 s (4 atoms, 192 k-points, spin-polarised) to 59 s (16 atoms, 128 k-points, spin-polarised, light settings) on 4 vCPUs (Intel Xeon), summing to 7.3 min.", "r²SCAN single point (8 atoms, 1,936 k-points, spin-polarised): 20 s on 16 vCPUs (Intel Xeon).", "r²SCAN relaxation (4 atoms, 648 k-points, spin-polarised, 6 steps): 22 s on 4 vCPUs (Intel Xeon).", "r²SCAN relaxation, 5 runs (spin-polarised): from 9 s (8 atoms, 324 k-points, 5 steps) to 28 s (8 atoms, 350 k-points, 5 steps) on 16 vCPUs (Intel Xeon), summing to 1.8 min.", "r²SCAN single point, 3 runs (4 atoms, spin-polarised, light settings): from 22 s to 26 s (both of those: 512 k-points) on 4 vCPUs (Intel Xeon), summing to 70 s.", "r²SCAN single point with band energies (4 atoms, 3,872 k-points, bands at 325 k-points, spin-polarised): 17 s on 16 vCPUs (Intel Xeon).", "r²SCAN single point with density of states (4 atoms, 2,744 k-points, spin-polarised): 11 s on 16 vCPUs (Intel Xeon).", "r²SCAN+SOC single point with density of states (4 atoms, 2,744 k-points): 36 s on 16 vCPUs (Intel Xeon).", "Together these used 87 vCPU-minutes."]}}